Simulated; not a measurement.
{"step": "AlCl2* → AlCl* + Cl*", "face": "Ir(111)", "about": "Part of a network of reactions for the thermal atomic layer deposition of Ir on itself. The slab was cut from the crystal at rev-vdW-DF2's lattice (a = 3.859 Å), and is 11.1 Å thick, with its lowest 67% of atoms held. In rev-vdW-DF2's tests of this slab with Cl, CO and an adatom, a finer k-mesh than the energies' moved an energy of adsorption by up to 0.02 eV (1.0%), a wider cell (where the site was the same) by 0.05 eV (2.3%), and more held layers by 0.06 eV (2.9%), where the percentages are of those energies' mean size.", "method": "Plane-wave PAW DFT in our DFT code. rev-vdW-DF2 made the structures and vibrations, from starts that learned potentials proposed, and r²SCAN+rVV10, optB88-vdW and RPBE are single points on those structures. optB88-vdW is close kin to rev-vdW-DF2, so their agreement shows little, and RPBE has no dispersion, so it binds large fragments too weakly. A star marks what is adsorbed. Each fragment is alone in its cell on a clean face, where a film that grows is crowded and rough. Energies are electronic, with no zero-point energy unless they say so. The slab is Ir96, with its lowest 64 atoms held, in a cell of 1.03 nm² by 27.5 Å, with a dipole correction. Its k-mesh is 2×2 shifted for structures and 3×3 shifted for energies, which are extrapolated from a Gaussian smearing of 0.2 eV. Each energy had a search for lower electronic states. rev-vdW-DF2's also tested for a magnet, and the other methods have spin only where it found one. Wavenumbers are with the slab held still, so by the reduced mass the stretch of a bond to one of its atoms is too low, by up to about half where that atom is much the lighter. Reactants and products are each at their lowest found, and apart, from runs that aren't among those timed here. Atoms count as bonded within 1.22 times the sum of their covalent radii plus 0.1 Å, and hollows of different stacking aren't told apart.", "search": "The learned potential PET-MAD began 18 scans and 40 guesses with the bonds half made, and refined the lowest, which it also tried at 24 other places. Another learned potential climbed from 32 copies of the lowest tops. DFT tried 4 of the lowest paths, and a lower one may exist. Moves between sites and conformers are taken to be faster than the step. One calculator jumped between all these structures, which is the likely cause of any warning on its trajectory's energy.", "known_errors": ["Against 15 barriers of small molecules on Ru, Rh, Ir and NiAl, derived from measurements (three are those of functionals that match molecular beams, one of them RPBE), the mean absolute error was 0.41 eV (46% of the mean size) in rev-vdW-DF2, 0.50 (55%) in r²SCAN+rVV10, 0.35 (39%) in optB88-vdW and 0.16 (18%) in RPBE. On average rev-vdW-DF2 put the 7 from the gas 0.56 eV (77%) too low, the 5 splittings on the surface 0.29 eV (31%) too low and the 3 recombinations 0.28 eV (22%) too high. In rev-vdW-DF2, 29 differences between them of over 0.2 eV (0.87 on average) were 58% off, and 86% had the right sign. So rev-vdW-DF2 missed our pass mark (0.2 eV and 25%, with differences under 50% off and 85% right in sign). RPBE met it. Trends between faces are barely tested. No measured case had a halogen, a precursor or a large ligand, or was on Mo or a silicide.", "In all 26 whole reactions that were checked against tabulated enthalpies (of metal halides, carbonyls and RuO₄), all four methods put the way from the gaseous precursor to the film too far uphill, by a mean 1.6 to 1.9 eV a molecule (47% to 57% of the mean size). Their spread doesn't show this error, and how it's shared among the steps is unknown.", "A random 162 steps were searched again on PET-MAD alone, about three times as hard and from another seed. In rev-vdW-DF2 its top was over 0.1 eV lower (about 14% of a typical barrier) in 24, and that much higher in 11. Only 10 of the lower ones were converged saddles that lead to the products, and those were at most 0.5 eV lower.", "As a test of the program alone, VASP made r²SCAN+rVV10 single points on the same structures for 1099 steps of smaller fragments without spin. Its barriers differed from our DFT code's by a mean 0.004 eV (0.6% of their mean size), and by at most 0.03."], "outcome": "The top is a saddle that was converged on DFT's forces, with a negative curvature along its mode. DFT relaxations from its two sides gave the structures before and after it. Those could stop at 0.05 eV/Å, so either may be a shelf and no true minimum.", "top_above_the_reactants_eV": {"rev-vdW-DF2": 0.36, "r²SCAN+rVV10": 0.38, "optB88-vdW": 0.37, "RPBE": 0.39, "range": "0.03 eV, 8% of their mean size (0.02 eV without RPBE)"}, "reaction_energy_eV": {"rev-vdW-DF2": 0.05, "r²SCAN+rVV10": -0.01, "optB88-vdW": 0.14, "RPBE": 0.18, "range": "0.19 eV, of values near zero (0.15 eV without RPBE)", "signs": "too near zero to tell"}, "rates": {"about": "By transition-state theory, at kT/h over the highest in free energy of the top and the two sides, with no tunnelling, diffusion or count of equivalent paths. Where two fragments meet, a constant is per site, and is to be multiplied by both coverages. The adsorbate's atoms vibrate harmonically on a rigid slab, with imaginary modes and those under 50 cm⁻¹ raised to that, which understates the entropy of what is loosely bound.", "°C": [200, 300, 400], "forward": {"rev-vdW-DF2_zero_point_change_to_the_top_eV": -0.01, "rev-vdW-DF2_prefactor_over_the_top_at_300_°C_per_s": "5.2e+12", "log10_rate_constant_per_s": {"rev-vdW-DF2": [9.0, 9.7, 10.2], "r²SCAN+rVV10": [8.8, 9.5, 10.0], "optB88-vdW": [8.9, 9.5, 10.0], "RPBE": [8.7, 9.4, 9.9], "range": [0.3, 0.3, 0.3], "range_without_RPBE": [0.2, 0.2, 0.2]}}, "backward": {"rev-vdW-DF2_zero_point_change_to_the_top_eV": -0.01, "rev-vdW-DF2_prefactor_over_the_top_at_300_°C_per_s": "5.9e+12", "log10_rate_constant_per_s": {"rev-vdW-DF2": [9.6, 10.1, 10.5], "r²SCAN+rVV10": [8.8, 9.5, 10.0], "optB88-vdW": [10.4, 10.8, 11.1], "RPBE": [10.6, 11.0, 11.3], "range": [1.8, 1.5, 1.3], "range_without_RPBE": [1.6, 1.3, 1.1]}}}, "in_rev-vdW-DF2": {"apart": {"AlCl2*": "Al to 3 Ir; Cl to 1 Ir", "AlCl*": "Al to 3 Ir", "Cl*": "Cl to 3 Ir"}, "along_the_path": {"before": {"eV_against_the_top_on_the_structures_mesh": -0.33, "parting_Al1–Cl3_Å": 2.26, "bonded": "Al to 3 Ir; Cl to 1 Ir"}, "top": {"eV_against_the_top_on_the_structures_mesh": 0.0, "parting_Al1–Cl3_Å": 3.51, "bonded": "Al to 3 Ir; Cl to 1 Ir"}, "after": {"eV_against_the_top_on_the_structures_mesh": -0.29, "parting_Al1–Cl3_Å": 4.2, "bonded": "Al to 3 Ir; Cl to 3 Ir"}}, "at_the_top": {"bonds_to_the_slab_Å": {"Al1–Ir(s)": [2.5, 2.5, 2.53], "Cl3–Ir(s)": [2.33]}, "own_bonds_Å": {"Al1–Cl2": 2.09}, "bader_charge_e": 0.89, "bader_charges_e": {"Al1": 2.06, "Cl2": -0.78, "Cl3": -0.39}, "work_function_eV": {"clean": 5.75, "with_it": 6.07}, "d_band_centre_of_the_bonded_atoms_when_clean_eV": -2.13, "largest_move_of_a_slab_atom_Å": 0.07, "wavenumbers_cm-1": "24i 37 48 59 133 160 203 284 584", "structure_Å": "Al1 0.00 0.00 1.94; Cl2 0.01 0.15 4.02; Cl3 0.03 -3.48 2.36; Ir(s) -1.43 -0.75 0.04; Ir(s) 1.42 -0.76 0.03; Ir(s) -0.01 1.67 0.04; Ir(s) -0.01 -3.13 0.06"}}, "run_times": ["a search for a fragment's poses with the learned potential PET-MAD (99 atoms): 816 s on 16 vCPUs (Intel Xeon).", "a search for a step's saddles with the learned potential PET-MAD (99 atoms): 675 s on 16 vCPUs (Intel Xeon).", "rev-vdW-DF2 search for a saddle and its ends in our DFT code, with the learned potential PET-MAD choosing the steps, 2 runs (99 atoms): 752 to 1,205 s each on 16 vCPUs (AMD EPYC).", "rev-vdW-DF2 relaxation of a slab in our DFT code (96 atoms): 58 s on 16 vCPUs (AMD EPYC).", "rev-vdW-DF2 single point on a slab in our DFT code, with a search for lower electronic states, 3 runs (96 to 99 atoms): 30 to 682 s each on 16 vCPUs (AMD EPYC).", "r²SCAN+rVV10 single point on a slab in our DFT code, with a search for lower electronic states, 2 runs (96 to 99 atoms): 206 to 667 s each on 16 vCPUs (AMD EPYC, Intel Xeon).", "optB88-vdW single point on a slab in our DFT code, with a search for lower electronic states, 2 runs (96 to 99 atoms): 52 to 68 s each on 16 vCPUs (AMD EPYC).", "RPBE single point on a slab in our DFT code, with a search for lower electronic states, 2 runs (96 to 99 atoms): 39 to 99 s each on 16 vCPUs (AMD EPYC, Intel Xeon).", "searches for saddles and their ends with a learned potential, and not DFT (99 atoms): 11 s on one shared H100.", "rev-vdW-DF2 force constants of an adsorbate by finite differences in our DFT code (99 atoms): 357 s on 16 vCPUs (AMD EPYC)."]}